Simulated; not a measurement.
{"material": "amorphous As₄₂Sb₆Se₅₂", "nominal_atomic_percent": {"As": 42.0, "Sb": 6.0, "Se": 52.0}, "how_its_cells_were_made": "A learned potential (a NEP) cooled 6 melts of about 100 atoms (starting temperature 1200 K) at 0.7 K/ps, under 0.3 GPa, and another, PET-MAD, annealed them. VASP, in r²SCAN+rVV10 without spin, then relaxed each glass's atoms and volume at 0 K. The melts were cooled under a load, which was chosen to bring six trial glasses near their measured densities. So fast a quench leaves more disorder than a real glass has, and the composition may really crystallise or unmix.", "cell": "Number 5 of 6. One cell's values scatter about the glass's.", "atoms_in_the_cell": {"As": 42, "Sb": 6, "Se": 52}, "structure": {"method": "A learned potential's quench, last relaxed in r²SCAN+rVV10 by our DFT code.", "cubic_cell_side_angstrom": 14.289, "positions_angstrom": {"As": [[11.45, 2.49, 5.19], [10.74, 4.13, 8.38], [0.15, 6.27, 1.98], [10.95, 12.84, 9.13], [8.4, 4.89, 11.7], [4.5, 10.69, 3.39], [14.0, 8.25, 3.47], [11.44, 9.59, 6.72], [13.37, 6.41, 5.02], [9.01, 7.7, 7.05], [3.43, 9.62, 11.81], [2.45, 1.24, 12.77], [11.82, 11.27, 12.62], [14.26, 1.05, 6.64], [6.45, 7.96, 1.46], [8.26, 4.31, 5.19], [8.45, 12.61, 14.06], [7.04, 4.78, 7.36], [10.06, 9.32, 10.22], [4.31, 12.66, 11.91], [3.1, 13.32, 9.78], [6.42, 5.25, 10.24], [9.66, 6.98, 0.21], [2.81, 2.64, 4.4], [3.6, 5.55, 2.7], [5.42, 3.1, 11.04], [13.97, 2.7, 14.01], [1.33, 13.43, 13.57], [14.11, 12.3, 8.48], [13.37, 0.31, 13.59], [2.38, 8.53, 1.09], [5.42, 8.34, 10.83], [7.3, 6.09, 2.92], [4.68, 4.41, 6.64], [4.38, 2.11, 7.57], [11.97, 4.39, 11.85], [7.51, 6.58, 13.33], [9.53, 6.97, 9.46], [4.11, 0.48, 4.23], [9.84, 11.49, 6.52], [4.63, 12.5, 6.85], [0.57, 8.75, 13.62]], "Sb": [[0.27, 13.13, 2.8], [7.61, 13.78, 2.99], [3.28, 8.68, 6.36], [11.68, 11.01, 3.27], [1.15, 5.98, 7.92], [7.0, 12.92, 8.64]], "Se": [[8.75, 8.83, 1.43], [11.6, 3.25, 13.97], [2.46, 10.38, 4.59], [0.01, 3.76, 11.82], [1.33, 11.78, 10.29], [2.14, 1.12, 10.38], [6.71, 7.12, 6.96], [1.09, 8.58, 7.72], [4.29, 10.49, 8.04], [11.02, 2.71, 10.34], [11.78, 6.22, 9.06], [8.63, 0.5, 0.77], [0.59, 1.71, 4.38], [7.44, 8.71, 12.16], [5.68, 4.39, 2.4], [7.13, 11.67, 1.55], [2.53, 3.42, 2.17], [13.08, 10.93, 5.57], [13.95, 11.04, 1.46], [1.91, 7.77, 11.84], [11.66, 8.44, 3.01], [12.7, 5.05, 3.14], [3.73, 10.08, 14.19], [3.7, 5.68, 8.47], [12.17, 0.21, 5.66], [1.37, 5.57, 5.4], [7.24, 2.91, 12.57], [9.27, 2.27, 6.17], [6.21, 1.78, 9.11], [9.11, 10.53, 4.49], [4.73, 0.54, 12.87], [9.16, 0.17, 8.92], [6.42, 11.97, 11.03], [12.82, 0.44, 1.63], [12.64, 3.66, 6.98], [10.71, 11.81, 0.38], [4.82, 6.24, 11.74], [5.64, 8.59, 3.7], [8.11, 10.65, 8.0], [5.8, 1.3, 5.81], [9.04, 5.08, 1.61], [13.42, 6.91, 14.17], [5.51, 0.87, 2.36], [12.94, 14.2, 9.5], [12.18, 9.64, 9.04], [9.95, 5.99, 5.61], [1.3, 13.32, 6.85], [6.01, 11.8, 5.01], [11.31, 8.87, 12.23], [3.43, 6.44, 0.47], [2.29, 13.92, 1.42], [10.13, 12.44, 11.37]]}}, "density": {"method": "The volume that VASP's r²SCAN+rVV10 gave after the learned potential's quench.", "known_error": "It was about 4% under the measured density in 32 chalcogenide glasses and films.", "g_per_cm3": 4.54}, "thermal_conductivity": {"method": "Calculated by the harmonic theory of Allen and Feldman, in r²SCAN+rVV10 without spin, by our plane-wave PAW DFT code. That relaxed the cell's atoms again at its volume, to 0.003 eV/Å, and found its force constants by perturbation theory, at 300 eV and Γ. They were interpolated to 4×4×4 wavevectors. The long-ranged forces of the Born charges are left out in this cell, where the filled and empty levels at that k-point, which may be a defect's, lie within 0.5 eV, and the levels there are smeared by 0.05 eV. A mode's diffusivity sums its couplings to the others by the heat flux, and we gave that sum's delta function a Gaussian's standard deviation of 0.38 meV, which is four spacings of the lower half of the modes. The modes have Bose–Einstein statistics, and the structure is frozen at every temperature. Anharmonicity, the long free paths of sound waves, any electrons' heat and a film's interfaces are left out.", "known_error": "It usually reads low, and it failed its check on changes. For about 35 chalcogenide glasses and films at room temperature, it gave a median of about 0.75 of the measured value, and 0.6 to 1.15 for eight in ten. Most bulk selenides read about 0.7, as did Ge₂Sb₂Te₅, the best-measured film, while one laboratory's films and two Te-rich glasses mostly read high. It followed the changes among bulk Ge–Ga–Se glasses, but among like tellurides it did worse than assuming none. Other temperatures are unchecked, and many such glasses soften or crystallise below 600 K.", "at_300_k_w_per_m_k": 0.136, "along_x_y_and_z_at_300_k_w_per_m_k": [0.132, 0.135, 0.142], "by_temperature_w_per_m_k": {"100 K": 0.123, "150 K": 0.13, "200 K": 0.133, "250 K": 0.135, "300 K": 0.136, "400 K": 0.137, "500 K": 0.137, "600 K": 0.138}}, "run_times": ["r²SCAN+rVV10 relaxation, perturbation theory and Allen–Feldman sums in our DFT code (100 atoms): 931 s on 16 vCPUs (AMD EPYC)."]}